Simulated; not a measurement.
{"formula": "Sr4Ag3Ga", "space_group": "Pmm2", "property": "Bader charges", "method": {"name": "r²SCAN, with Bader's analysis of the density", "program": "our DFT code", "known_error": "In our tests on over 100 crystals, our DFT code's and VASP's mean charges of an element differed by 0.01 e in the median, and by about 0.3 e at most, in perchlorates, where our DFT code's match a calculation with all the electrons."}, "notes": ["Sites are numbered by element in the order of the structure's list, and are given only where an element's atoms differ by 0.05 e or more.", "A Bader charge is not an oxidation state: in a salt it's usually smaller, and in an alloy it also counts how the atoms share the space.", "Our own script averages the atoms' charges, and gives any maximum of the density on a bond between two like atoms of a non-metal or metalloid to those atoms.", "Electrons between the atoms, as in an electride, count as an atom's unless the density has a maximum there."], "structure": {"cell": {"a": 4.458, "b": 4.785, "c": 11.817}, "sites": [["Sr", "1a", 0, 0, 0], ["Sr", "1b", 0, 0.5, 0.2785], ["Sr", "1c", 0.5, 0, 0.4979], ["Sr", "1d", 0.5, 0.5, 0.7831], ["Ag", "1a", 0, 0, 0.7065], ["Ag", "1b", 0, 0.5, 0.5719], ["Ag", "1c", 0.5, 0, 0.1975], ["Ga", "1d", 0.5, 0.5, 0.0759]], "relaxed_in": "r²SCAN", "starting_structure": "a calculated one from the Alexandria database"}, "values": {"mean_charges_e": {"Sr": 1.28, "Ag": -1.28, "Ga": -1.26}, "charges_of_unlike_sites_e": {"Ag1": -1.24, "Ag2": -1.27, "Ag3": -1.34}, "mean_basin_volumes_Å3": {"Sr": 23.6, "Ag": 39.6, "Ga": 39.0}}, "ground_state": {"method": "r²SCAN", "program": "our DFT code", "energy_above_hull_meV_per_atom": 30, "magnetic_order": "none"}, "run_times": {"this_property": ["Our DFT code, r²SCAN single point with Bader charges (8 atoms, 336 k-points, spin-polarised): 68 s on 16 vCPUs (AMD EPYC)."]}}